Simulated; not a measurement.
{"formula": "BiInS2", "space_group": "C2/m", "property": "lattice thermal conductivity", "of": {"temperature_K": 300}, "method": {"name": "the phonons' Boltzmann equation by relaxation times, with three-phonon and isotope scattering but none by electrons, and wave-like tunnelling between branches, on forces from r²SCAN+rVV10", "program": "The DFT code and phono3py 4.13, with our own scripts for the force constants", "known_error": "In our tests near 300 K, some in PBEsol, crystals that were too anharmonic for this method or had imaginary modes came out at 0.3 to 4 times the measured value."}, "notes": ["The crystal is taken as perfectly ordered, and any mixing of its elements on one kind of site, as in a solid solution, would usually lower the conductivity, and greatly if their masses differ widely.", "The supercells' electrons are smeared by 0.2 eV, which weakens any anomaly that comes from the Fermi surface.", "Wavevectors q are in the reciprocal axes of the conventional cell.", "The vibrations are calculated without spin–orbit coupling, which can shift them with such heavy atoms."], "caution": "Some of these results are doubtful; see the notes after them.", "values": {"conductivity_W_per_m_K": null}, "structure": {"cell": {"a": 16.721, "b": 3.987, "c": 6.389, "beta": 91.21}, "sites": [["Bi", "4i", 0.2466, 0, 0.6823], ["In", "2a", 0, 0, 0], ["In", "2d", 0, 0.5, 0.5], ["S", "4i", 0.0852, 0, 0.6631], ["S", "4i", 0.4156, 0, 0.828]], "relaxed_in": "r²SCAN+rVV10", "starting_structure": "a calculated one from the Alexandria database"}, "ground_state": {"method": "r²SCAN+rVV10", "program": "dft", "energy_above_hull_meV_per_atom": 32, "magnetic_order": "none"}, "notes_on_the_results": {"notes": ["The conductivity isn't settled, since the fitted force constants give imaginary phonons, among them one of 9i cm⁻¹ at q = (0, 5/17, 5/11) (in the Brillouin zone of C2/m), with 98% of its kinetic energy on Bi, which may be the fit's error or a real instability.", "With the imaginary modes simply left out, phono3py gives 0.88 W/(m K) at 300 K, as a mean over directions, with principal values from 0.62 to 1.0. That is by relaxation times and tunnelling, and without four-phonon scattering. It may be far off, and counts as no value. In our test in DFT, five real crystals with modes of up to 110i cm⁻¹ came out at 0.3 to 1.9 times their measured conductivities.", "In r²SCAN+rVV10 the crystal has no gap, or one of under 0.1 eV. Heat that electrons carry, which is most of a good metal's, is left out, and so is their scattering of phonons. In our test, InAs, InSb and black phosphorus, whose calculated gaps are under 0.1 eV, came within 13% of their measured conductivities. Cu, TiC and θ-TaN came within 15% of the lattice's part in published calculations that have that scattering, but W was 4 times as high. Al was about 2 to 3.5 times as high as published even without it. TiN, HfN, TaC and NbC, which were checked for their high values, were 4 to 9 times as high as published lattice parts.", "Its harmonic spectrum, by frozen waves, leaves it unsettled whether any mode is imaginary. The lowest came out at 7i cm⁻¹ at q = (1/4, 1/4, −1/2).", "The remaining notes are on the crystal's structure and ground state.", "Spin–orbit coupling takes the ground state's density of states at the Fermi level from 0.03 to 0.06 per eV per atom."]}, "run_times": {"this_property": ["Drawing of randomly displaced supercells: 1 s on 4 vCPUs (AMD EPYC).", "r²SCAN+rVV10 single point, 182 runs: from 11 s (24 atoms, 24 k-points) to 40 s (40 atoms, 48 k-points) on 16 vCPUs (AMD EPYC), summing to 58 min.", "phono3py, harmonic phonons, after a fit of force constants to given forces (8 atoms, 1,122 q-points): 53 s on 16 vCPUs (AMD EPYC).", "phono3py, phonon Boltzmann transport by relaxation times with three-phonon scattering, after a fit of force constants to given forces (8 atoms, 1,122 q-points): 3.6 min on 16 vCPUs (AMD EPYC).", "Together these used 17 vCPU-hours."]}}